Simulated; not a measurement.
{"formula": "CoIn2GeO6", "space_group": "R3", "property": "relaxed structure and formation energy", "method": {"name": "r²SCAN+U (U = 2.3 eV on Co)", "program": "dft", "known_error": "On oxides and halides with a U in our tests, it missed measured formation enthalpies by 0.03 eV per atom and volumes by 1% on average. Its competing phases and elements may have used any of our builds. Put on one zero, their energies agreed within 0.13 meV per atom in nine of ten, but about one magnetic run in fifty ended in another state."}, "notes": ["A learned potential took the relaxation's first steps, and DFT finished it. No distortion of lower symmetry was looked for, except any that an order of spins or orbitals brings, so the crystal may be unstable against one.", "The hull is built from a list of measured and predicted phases of these elements, in the same method. Most of those were relaxed by a learned potential and then loosely by DFT, which in a few left the potential's cell as it was.", "The energies of the metals with a U, and of O₂, F₂ and Cl₂, each have a shift that is fitted to measured formation enthalpies.", "A label such as In1 counts that element's sites, in the structure's order.", "Our list of phases has no other structure of this formula, so none was compared.", "Its gap is called direct or indirect in the zone of the magnetic cell, which is twice as large as the crystal's primitive cell and folds its bands.", "In our tests on oxides, the gap in r²SCAN with a U missed measured ones by 0.5 eV on average, and was about as often too wide as too narrow.", "r²SCAN+U can choose the wrong magnetic order, or give one to a crystal that really has none."], "caution": "Some of these results are doubtful; see the notes after them.", "structure": {"cell": {"a": 5.272, "c": 13.888}, "sites": [["Co", "3a", 0, 0, 0], ["In", "3a", 0, 0, 0.2189], ["In", "3a", 0, 0, 0.7239], ["Ge", "3a", 0, 0, 0.5113], ["O", "9b", 0.0212, 0.7274, 0.6026], ["O", "9b", 0.0478, 0.3387, 0.1101]], "relaxed_in": "r²SCAN+U (U = 2.3 eV on Co)", "before_relaxation": {"source": "a calculated one from the Alexandria database", "space_group": "R3", "cell": {"a": 5.334, "c": 14.093}, "sites": [["Co", "3a", 0, 0, 0], ["In", "3a", 0, 0, 0.2187], ["In", "3a", 0, 0, 0.7232], ["Ge", "3a", 0, 0, 0.5109], ["O", "9b", 0.0225, 0.7269, 0.6027], ["O", "9b", 0.0472, 0.3371, 0.1098]]}}, "values": {"formation_energy_eV_per_atom": -1.775, "energy_above_hull_meV_per_atom": 40, "band_gap_eV": 1.77, "gap_is_direct": true, "least_direct_gap_eV": 1.77, "density_g_per_cm3": 6.81, "volume_Å3_per_atom": 11.14, "magnetic_order": "antiferromagnetic", "kind_of_order_is_decided_in_this_method": true, "net_moment_μB_per_formula_unit": 0.0, "dimensions_of_bonding": 3, "is_polar": true, "nearest_neighbours_Å": {"Ge–O": 1.88, "Co–O": 2.03, "In–O": 2.1}, "neighbours": {"Co": "6 O (3 at 2.03 and 3 at 2.27 Å) [CoO₆ octahedron, uneven bonds, angles 79 to 102°]", "In1": "6 O (3 at 2.10 and 3 at 2.25 Å) [InO₆ octahedron, angles 75 to 109°]", "In2": "6 O (3 at 2.13 and 3 at 2.25 Å) [InO₆ octahedron, angles 70 to 109°]", "Ge": "6 O (3 at 1.88 and 3 at 1.96 Å) [GeO₆ octahedron, angles 83 to 97°]", "O1": "1 Ge at 1.96 Å, 1 Co at 2.03 Å and 2 In at 2.10 and 2.25 Å", "O2": "1 Ge at 1.88 Å, 2 In at 2.13 and 2.25 Å and 1 Co at 2.27 Å"}, "shortest_distances_of_other_pairs_Å": {"In–Ge": 2.95, "Co–In": 3.04, "Co–Ge": 3.73, "In–In": 3.78}, "lowest_mixture_of_other_formulas": [{"formula": "In2O3", "space_group": "Ia-3", "share_of_atoms": 0.375, "formation_energy_eV_per_atom": -1.94, "structure_is_from": "the Materials Project"}, {"formula": "Co2GeO4", "space_group": "Fd-3m", "share_of_atoms": 0.35, "formation_energy_eV_per_atom": -1.586, "structure_is_from": "the Materials Project"}, {"formula": "In2Ge2O7", "space_group": "Fd-3m", "share_of_atoms": 0.275, "formation_energy_eV_per_atom": -1.935, "structure_is_from": "the Materials Project"}], "energy_above_that_mixture_meV_per_atom": 40}, "notes_on_the_results": {"notes": ["Through its 6 O, Co shares a face with 1 In, edges with 3 In, and corners with 3 In and 6 Ge. Through its 6 O, In1 shares a face with 1 Co, edges with 3 Ge, and corners with 3 Co and 6 In (In–O–In 119 to 125°). Through its 6 O, In2 shares a face with 1 Ge, edges with 3 Co, and corners with 6 In (In–O–In 119 to 125°) and 3 Ge. Through its 6 O, Ge shares a face with 1 In, edges with 3 In, and corners with 6 Co and 3 In.", "The formation energy is relative to Co's fitted energy, tetragonal In, diamond Ge and O₂'s fitted energy.", "The In₂Ge₂O₇ in the mixture lies 4 meV per atom below a measured form, which is in space group C2/m (COD 8100988).", "Occupations of the d shells' natural orbitals, out of 1 for each spin, with U = 2.3 eV on Co: Co, majority 1.00 × 3, 0.99 × 2 and minority 0.99 × 2, 0.11 × 2, 0.04.", "The electrons with a U may settle in several states, and this is the lowest that a search found in this cell."]}, "run_times": {"relaxation_and_ground_state": ["The learned potential PET-OMat, first guess at the structure, which DFT may not use (10 atoms): 9 s on 4 vCPUs (AMD EPYC).", "r²SCAN+U single point, 11 runs: from 6 s (10 atoms, 4×4×4 k-mesh, light settings) to 31 s (10 atoms, 7×7×7 k-mesh, spin-polarised) on 4 vCPUs (Intel Xeon), summing to 2.8 min.", "r²SCAN+U single point, 2 runs (spin-polarised): 14 s (10 atoms, 432 k-points) and 28 s (20 atoms, 216 k-points) on 16 vCPUs (AMD EPYC).", "r²SCAN+U search for the lowest filling of the orbitals, 2 runs (spin-polarised, light settings): 14 s (20 atoms, 12 k-points) and 36 s (10 atoms, 3×3×3 k-mesh) on 4 vCPUs (Intel Xeon).", "r²SCAN+U relaxation (10 atoms, 98 k-points, spin-polarised, 6 steps): 10 s on 16 vCPUs (AMD EPYC).", "r²SCAN+U single point with band energies, 2 runs (20 atoms, 216 k-points, spin-polarised): 35 s (bands at 7 k-points) and 72 s (bands at 154 k-points) on 16 vCPUs (AMD EPYC).", "Together these used 58 vCPU-minutes."]}}